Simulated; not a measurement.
{"formula": "AgSe2", "space_group": "Pnnm", "property": "Bader charges", "method": {"name": "r²SCAN, with Bader's analysis of the density", "program": "our DFT code", "known_error": "In our tests on over 100 crystals, our DFT code's and VASP's mean charges of an element differed by 0.01 e in the median, and by about 0.3 e at most, in perchlorates, where our DFT code's match a calculation with all the electrons."}, "notes": ["A Bader charge is not an oxidation state: in a salt it's usually smaller, and in an alloy it also counts how the atoms share the space.", "Our own script averages the atoms' charges, and gives any maximum of the density on a bond between two like atoms of a non-metal or metalloid to those atoms.", "Electrons between the atoms, as in an electride, count as an atom's unless the density has a maximum there."], "structure": {"cell": {"a": 5.275, "b": 6.584, "c": 4.063}, "sites": [["Ag", "2a", 0, 0, 0], ["Se", "4g", 0.1737, 0.3933, 0]], "relaxed_in": "r²SCAN", "starting_structure": "a calculated one from the Alexandria database"}, "values": {"mean_charges_e": {"Ag": 0.41, "Se": -0.2}, "mean_basin_volumes_Å3": {"Ag": 18.6, "Se": 26.0}}, "ground_state": {"method": "r²SCAN", "program": "our DFT code", "energy_above_hull_meV_per_atom": 0, "magnetic_order": "none"}, "run_times": {"this_property": ["Our DFT code, r²SCAN single point with Bader charges (6 atoms, 630 k-points): 29 s on 4 vCPUs (AMD EPYC)."]}}